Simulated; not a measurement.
{"formula": "Ir2Pt", "space_group": "Immm", "property": "relaxed structure and formation energy", "method": {"name": "r²SCAN", "program": "dft", "known_error": "On alloys and other crystals with few anions or none in our tests, it missed measured formation enthalpies by 0.05 eV per atom and volumes by 1.5% on average. Its competing phases and elements may have used any of our builds. Put on one zero, their energies agreed within 0.13 meV per atom in nine of ten, but about one magnetic run in fifty ended in another state."}, "notes": ["A learned potential took the relaxation's first steps, and DFT finished it. No distortion of lower symmetry was looked for, except any that an order of spins or orbitals brings, so the crystal may be unstable against one.", "The values with spin–orbit coupling rest on a further run, with no atom moved. All the others leave it out.", "The hull is built from a list of measured and predicted phases of these elements, in the same method. Most of those were relaxed by a learned potential and then loosely by DFT, which in a few left the potential's cell as it was.", "In our tests the cohesive energies of 22 transition metals missed by 0.4 eV per atom on average, and a compound carries its elements' errors in proportion.", "The states at the Fermi level are averaged over about 0.1 eV.", "The formation energy is relative to fcc Ir and fcc Pt.", "Our list of phases has no other structure of this formula, so none was compared."], "values": {"formation_energy_eV_per_atom": 0.074, "energy_above_hull_meV_per_atom": 74, "cohesive_energy_eV_per_atom": 6.57, "band_gap_eV": 0.0, "states_at_fermi_level_per_eV_per_atom": 1.19, "unenhanced_sommerfeld_coefficient_mJ_per_K2_per_mol_of_atoms": 2.81, "density_g_per_cm3": 22.05, "volume_Å3_per_atom": 14.55, "magnetic_order": "none", "formation_energy_with_spin_orbit_eV_per_atom": 0.072, "band_gap_with_spin_orbit_eV": 0.0, "states_at_fermi_level_with_spin_orbit_per_eV_per_atom": 1.18, "dimensions_of_bonding": 3, "is_polar": false, "nearest_neighbours_Å": {"Ir–Ir": 2.71, "Ir–Pt": 2.71}, "neighbours": {"Ir": "7 Ir (4 at 2.71, 2 at 2.75 and 1 at 2.79 Å) and 5 Pt (1 at 2.71 and 4 at 2.75 Å) [cuboctahedron]", "Pt": "10 Ir (2 at 2.71 and 8 at 2.75 Å) and 2 Pt at 2.75 Å [cuboctahedron]"}, "lowest_mixture_of_other_formulas": [{"formula": "Ir", "share_of_atoms": 0.667}, {"formula": "Pt", "share_of_atoms": 0.333}], "energy_above_that_mixture_meV_per_atom": 74}, "structure": {"cell": {"a": 2.753, "b": 3.861, "c": 8.214}, "sites": [["Ir", "4i", 0, 0, 0.3303], ["Pt", "2a", 0, 0, 0]], "relaxed_in": "r²SCAN", "before_relaxation": {"source": "a calculated one from the Alexandria database", "space_group": "Immm", "cell": {"a": 2.773, "b": 3.894, "c": 8.272}, "sites": [["Ir", "4i", 0, 0, 0.3303], ["Pt", "2a", 0, 0, 0]]}}, "notes_on_the_results": {"notes": ["No lower state came from starting with parallel or opposed spins."]}, "run_times": {"relaxation_and_ground_state": ["The learned potential PET-MAD, first guess at the structure, which DFT may not use (3 atoms): 12 s on 4 vCPUs (Intel Xeon).", "r²SCAN single point, 17 runs: from 6 s (3 atoms, 960 k-points, light settings) to 26 s (6 atoms, 512 k-points, spin-polarised, light settings) on 4 vCPUs (Intel Xeon), summing to 4.1 min.", "r²SCAN relaxation (3 atoms, 960 k-points, 5 steps): 15 s on 4 vCPUs (Intel Xeon).", "r²SCAN relaxation (3 atoms, 4,608 k-points, 6 steps): 17 s on 16 vCPUs (Intel Xeon).", "r²SCAN single point with band energies (3 atoms, 960 k-points, bands at 711 k-points): 13 s on 4 vCPUs (Intel Xeon).", "r²SCAN single point with density of states (3 atoms, 3,087 k-points): 21 s on 4 vCPUs (Intel Xeon).", "r²SCAN+SOC single point with density of states (3 atoms, 3,087 k-points): 47 s on 16 vCPUs (Intel Xeon).", "Together these used 37 vCPU-minutes."]}}